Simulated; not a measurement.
{"formula": "Sr3RhC4", "space_group": "C2/m", "property": "Bader charges", "method": {"name": "r²SCAN, with Bader's analysis of the density", "program": "our DFT code", "known_error": "In our tests on over 100 crystals, our DFT code's and VASP's mean charges of an element differed by 0.01 e in the median, and by about 0.3 e at most, in perchlorates, where our DFT code's match a calculation with all the electrons."}, "notes": ["Sites are numbered by element in the order of the structure's list, and are given only where an element's atoms differ by 0.05 e or more.", "A Bader charge is not an oxidation state: in a salt it's usually smaller, and in an alloy it also counts how the atoms share the space.", "Our own script averages the atoms' charges, and gives any maximum of the density on a bond between two like atoms of a non-metal or metalloid to those atoms.", "Electrons between the atoms, as in an electride, count as an atom's unless the density has a maximum there."], "structure": {"cell": {"a": 17.401, "b": 3.968, "c": 4.37, "beta": 96.85}, "sites": [["Sr", "2a", 0, 0, 0], ["Sr", "4i", 0.1739, 0, 0.7208], ["Rh", "2d", 0, 0.5, 0.5], ["C", "4i", 0.3301, 0, 0.7577], ["C", "4i", 0.3985, 0, 0.6713]], "relaxed_in": "r²SCAN", "starting_structure": "a calculated one from the Alexandria database"}, "values": {"mean_charges_e": {"Sr": 1.42, "Rh": -0.66, "C": -0.9}, "charges_of_unlike_sites_e": {"Sr1": 1.34, "Sr2": 1.45}, "mean_basin_volumes_Å3": {"Sr": 18.9, "Rh": 25.1, "C": 17.0}}, "ground_state": {"method": "r²SCAN", "program": "our DFT code", "energy_above_hull_meV_per_atom": 0, "magnetic_order": "none"}, "run_times": {"this_property": ["Our DFT code, r²SCAN single point with Bader charges (8 atoms, 630 k-points): 8 s on 16 vCPUs (AMD EPYC)."]}}